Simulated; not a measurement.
{"formula": "Y3Cu2Ga4", "space_group": "C2/m", "property": "orbital make-up of the electronic states", "method": {"name": "r²SCAN, with Löwdin's projections of the states", "program": "our DFT code", "known_error": "In our tests on 61 crystals, our DFT code and VASP agreed within 0.05 eV on a centre and 1 point on a share nine times in ten, but another choice of orbitals often changes a share by 10 to 60% of itself, and typically moves a centre by 0.1 eV, or by 0.3 for an early metal's d and 0.7 for a metal's p."}, "notes": ["Our DFT code projects the states on free atoms' orbitals, made orthogonal by Löwdin's method, and our own script averages over energy, so counts and shares are approximate.", "A shell's centre is the mean energy of the middle 80% of its filled states, over all its element's atoms, and its marks are the means around their 10% and 90% points. Its count includes its share of the bonds, so a formally empty shell has one too.", "Energies are from the Fermi level, and states are counted down to −12 eV, or −17 for Y 4d, Ga 4s and Ga 4p. A shell may have gaps between its marks, so its centre is a mean and needn't be a level. Weight in a distant band can pull a mark far out, and the centre too.", "Densities of states are of both spins, and are converged to about 5%, except beside narrow peaks and in dips. Those at the Fermi level are averaged over about 0.1 eV, so beside a steep edge they take in its tail.", "The rest of the states lies in shells that aren't named, such as most elements' outer s, or in no orbital, as between the atoms. Most metals' empty p shells aren't projected on, so their neighbours' counts and shares take in part of that weight.", "The d shell of Y is wide enough to take in part of the neighbours' states, so its weight in the filled states and at the Fermi level can be too high."], "structure": {"cell": {"a": 10.444, "b": 4.317, "c": 8.306, "beta": 110.29}, "sites": [["Y", "2a", 0, 0, 0], ["Y", "4i", 0.3298, 0, 0.3443], ["Cu", "4i", 0.3983, 0, 0.7277], ["Ga", "4i", 0.0407, 0, 0.3701], ["Ga", "4i", 0.2711, 0, 0.927]], "relaxed_in": "r²SCAN", "starting_structure": "a calculated one from the Alexandria database"}, "values": {"filled_shells": {"Y 4d": {"electrons_per_atom": 2.1, "centre_eV": -2.39, "lower_mark_eV": -6.6, "upper_mark_eV": -0.3}, "Cu 3d": {"electrons_per_atom": 9.7, "centre_eV": -3.33, "lower_mark_eV": -3.8, "upper_mark_eV": -2.7}, "Ga 4s": {"electrons_per_atom": 1.1, "centre_eV": -6.75, "lower_mark_eV": -8.7, "upper_mark_eV": -2.9}, "Ga 4p": {"electrons_per_atom": 2.4, "centre_eV": -2.53, "lower_mark_eV": -6.2, "upper_mark_eV": -0.7}}, "states_at_the_fermi_level_per_eV_per_atom": 0.41, "mean_states_per_eV_per_atom_in_ranges_from_the_fermi_level": {"−1.5 to 0 eV": 0.52, "−0.3 to 0 eV": 0.4, "0 to 0.3 eV": 0.55, "0 to 1.5 eV": 0.46}, "shares_at_the_fermi_level_percent": {"Y 4d": 57, "Ga 4p": 27, "Cu 3d": 5, "Ga 4s": 2, "the rest": 9}, "states_at_the_fermi_level_per_eV_per_atom_of_its_element": {"Y 4d": 0.71, "Cu 3d": 0.1, "Ga 4s": 0.016, "Ga 4p": 0.25}}, "ground_state": {"method": "r²SCAN", "program": "our DFT code", "energy_above_hull_meV_per_atom": 1, "magnetic_order": "none"}, "notes_on_the_results": {"notes": ["Within 1.5 eV of the Fermi level the density of states, per eV and atom and averaged over about 0.1 eV, is highest (0.68) at +0.30 eV. Within 1.5 eV of the Fermi level it is lowest (0.37) at +0.85 eV."]}, "run_times": {"this_property": ["Our DFT code, r²SCAN single point with density of states (9 atoms, 405 k-points, 2,601-point k-mesh for the density of states): 48 s on 16 vCPUs (AMD EPYC)."]}}